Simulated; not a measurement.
{"formula": "Cs2MoI6", "space_group": "Fm-3m", "property": "magnetic ordering temperature, exchange couplings and magnons", "method": {"name": "r²SCAN linear response, with a classical Monte Carlo", "program": "The DFT code and UppASD 6.0.2", "known_error": "Our tests had too few crystals with such spins to give its error, but a weak ferromagnet's temperature can be over ten times too high."}, "notes": ["These values belong to the calculated collinear order, which may well not be the real one, and another order would have others.", "The spins are turned slightly, with all the electrons free to relax, and the energy is mapped on E = −Σ J e·e over pairs of unit vectors, so a positive J favours parallel spins.", "The response is on a k-mesh of 108 points, with 192 empty bands and a smearing of 0.1 eV.", "The response leaves out the U with which the crystal was relaxed.", "The model leaves out anisotropy, which can hold a collinear order against a small gain.", "The Curie–Weiss temperature is much rougher than an ordering temperature, and can have the wrong sign where couplings compete.", "A coupling's neighbours are the number of such pairs that an atom of its first site has, on average.", "The values leave out spin–orbit coupling.", "The remaining notes are on the crystal's structure and ground state.", "r²SCAN+U+rVV10 can choose the wrong magnetic order, or give one to a crystal that really has none."], "caution": "Some of these results are doubtful; see the notes after them.", "structure": {"cell": {"a": 11.433}, "sites": [["Cs", "8c", 0.25, 0.25, 0.25], ["Mo", "4a", 0, 0, 0], ["I", "24e", 0.2468, 0, 0]], "relaxed_in": "r²SCAN+U+rVV10 (U = 2.7 eV on Mo)", "starting_structure": "a calculated one, made by putting other elements into a structure from the Materials Project or the Crystallography Open Database and relaxing it with the learned potential PET-OMat"}, "values": {"neel_temperature_K": null, "mean_field_temperature_K": null, "curie_weiss_temperature_K": 200, "model_keeps_the_order": false, "magnon_bandwidth_meV": null, "mean_spins_with_what_they_induce_μB": {"Mo": 2.03}, "chief_couplings": [{"pair": "Mo–Mo", "distance_Å": 8.08, "neighbours": 12, "spins": "67% opposed", "J_meV": 4.55}, {"pair": "Mo–Mo", "distance_Å": 11.43, "neighbours": 2, "spins": "parallel", "J_meV": 0.21}, {"pair": "Mo–Mo", "distance_Å": 11.43, "neighbours": 4, "spins": "parallel", "J_meV": 0.11}]}, "ground_state": {"method": "r²SCAN+U+rVV10", "program": "dft", "energy_above_hull_meV_per_atom": 48, "magnetic_order": "antiferromagnetic"}, "notes_on_the_results": {"notes": ["An oxide or a halide without a gap is often a false metal, whose couplings can be far from the real crystal's.", "In this calculation it is a metal.", "All of one atom's couplings add up to: Mo −13.2 meV. In such a sum each counts as positive where it favours this order. The model fades them out between 7 and 14 Å, and each sum is of the faded ones, though the chief couplings are given whole. Pairs that the crystal's symmetry relates have different couplings in this order, which no Heisenberg model on a rigid lattice would give. The couplings are therefore averaged, and then add up to: Mo −16.9 meV. In the model, parallel spins lie 34 meV per spin below this order, with the structure held.", "Cooled in UppASD, the model ends in another collinear order, 34 meV per spin below this order. In that state the Mo–Mo pairs at 8.08 Å that are opposed in this order have a mean cosine of +1.00. That is for the averaged couplings. With those that were calculated, a small turn lowers this order's energy markedly, so a canted state or another order may lie lower.", "In a classical Monte Carlo (UppASD) the cooled state orders at 158 K, against 200 K in mean field. Since that state isn't the collinear order that was calculated, neither of its temperatures is given as a value. Couplings from small turns may not hold so far from the calculated order, so they suggest only that turning some spins would lower it.", "The remaining notes are on the crystal's structure and ground state.", "The crystal comes out as a metal with its U, which suits insulators: a U favours moments, and an order of charges or orbitals that would open a gap can be missed.", "Spin–orbit coupling takes the ground state's density of states at the Fermi level from 1.16 to 0.84 per eV per atom. So large a change may come from a sharp peak, and is then unreliable."]}, "run_times": {"this_property": ["r²SCAN single point (18 atoms, 36 k-points, spin-polarised, light settings): 2.4 min on 4 vCPUs (Intel Xeon).", "r²SCAN single point with exchange couplings (18 atoms, 108 k-points, spin-polarised): 10 min on 32 vCPUs (Intel Xeon).", "UppASD, classical Heisenberg Monte Carlo temperature scan with the model's ground state (2 spins and 18 couplings per cell, supercells of some thousands of spins): 29 s on 16 vCPUs (AMD EPYC).", "Together these used 5.7 vCPU-hours."]}}